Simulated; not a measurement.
{"material": "amorphous SiO₂/largely crystalline HfO₂ with an oxide layer of 50% Al and 50% Ta, at 10.9×10¹⁴ cations/cm²", "family": "thinner and thicker dipole layers between amorphous silica and largely crystalline hafnia", "design": {"dopant": "Ta", "codopant": "Al", "share": 50, "cations": 12}, "added_cations_1e14_per_cm2": {"Al": 5.44, "Ta": 5.44}, "method": "Learned potentials made this structure. NEP89 quenched the two films, and PET-MAD relaxed them, and then, with every mass set to 25 u, melted the middle of the stack at 5000 K, held it at 3200 K for 4.5 ps, cooled it to 1400 K in 9 ps and then to 100 K, and relaxed it. r²SCAN at 500 eV (PAW, Γ point, dipole correction) then relaxed it for up to 12 steps, towards 0.12 eV/Å. Atoms tagged 0 stayed where the potentials put them, and those tagged 2 moved as one body. The undoped stacks' and crystalline oxides' values were calculated beforehand in the DFT code, with the same PAW files. A threshold shift is the vacuum step of a blank, which is the same stack with a layer of HfO₂, less this stack's. The blank's layer has as many cations as this one. What HSE06 adds to the blank is taken from a blank with eight. No cell was tested for whether bonds still join the silica to the hafnia.", "check_against_measurements": "At this dose the method failed its check. With La, Al and Y, mean shifts from the blank were 0.37 V off, where predicting no shift gives 0.29, though the three came out in the measured order. From the stack with no layer, which wasn't the check's zero, they were 0.20 V off. The measured values were interpolated or scaled from other doses, and the other elements and quantities are unchecked at this one. Measured with Al alone, in other stacks: +40 mV for each 10¹⁴/cm² (Suarez-Segovia et al., IEEE Electron Device Letters), and +0.12 V for 0.56 nm of its oxide (Zheng et al., IEEE Transactions on Electron Devices, 2022). Measured with Ta alone, in other stacks: about +0.1 V from a cap of unknown dose (Sato et al., VLSI Symposium 2008).", "limits": "There is no silicon channel, gate metal or fixed charge, and the layer was put at the interface by hand. The potentials have no explicit long-range electrostatics. PET-MAD's energies favour large dipoles more than r²SCAN's do, so it probably exaggerates differences between layers. The slab's free faces can set its gap. The melt's height is fixed by an assumed volume for each oxide, which the added thickness mostly repeats.", "note": "This is one small glass. Its step scatters from glass to glass by 0.6 to 1.2 V, depending on the layer, so only the mean of many is a prediction. A state's shares are as the DFT code divides it among the atoms, and another division would give other shares.", "zero_of_the_shifts": "The blank only adds HfO₂ to HfO₂, which should shift nothing, yet its vacuum step lies 0.41 ± 0.05 V from that of the stack with no layer, for an unknown cause. So the zero of these shifts is unsure by about that much, and those from the blank were mostly more negative than the measured ones.", "threshold_shift_of_all_cells_V": {"mean": 0.024, "standard_error": 0.073, "cells": 128, "mean_from_the_stack_with_no_layer": 0.434}, "r2SCAN": {"vacuum_step_hafnia_less_silica_eV": -1.068, "slab_gap_eV": 3.554, "highest_filled_state_shares": {"O": 0.94, "Si": 0.0, "Hf": 0.03, "Al": 0.02, "Ta": 0.0}, "lowest_empty_state_shares": {"O": 0.47, "Si": 0.44, "Hf": 0.0, "Al": 0.0, "Ta": 0.08}, "threshold_shift_V": -0.646, "largest_force_left_eV_per_angstrom": 0.062, "dopants": {"Al": {"effective_coordination_number": 3.89, "oxygen_bond_angstrom": 1.762, "share_of_its_oxygens_on_Si": 0.3, "share_of_its_oxygens_on_Hf": 0.2}, "Ta": {"effective_coordination_number": 4.47, "oxygen_bond_angstrom": 1.898, "share_of_its_oxygens_on_Si": 0.25, "share_of_its_oxygens_on_Hf": 0.46}}, "Si_O_Si_bridges": 41, "oxygens_on_one_Si": 13, "O_O_bonds": 0}, "structure_from_the_learned_potentials": {"cell_angstrom": [10.5, 10.5, 31.0], "elements": "O Si Si O O Si Si O O Si O O O O O O Si Si O O O O O Si O O O O O Si O O Si Si Si O O O O O Si O Si O O Si O Si O O O O O O Si Si Si O Si O Si O O O O O Si Si Si O O O O O O O Hf O O Hf Hf O Hf O Hf O O Hf O O O Hf O O Hf O Hf O O Hf O O O O Hf O O O Hf Hf O O O Hf O Hf O Hf O O O Hf O Hf O Hf O O O Hf O O Hf O O Hf O Hf O O O Hf O O O O O Al Al O O O O O Al O O O Ta Al O Al O Al Ta O Ta O O Ta O Ta O O O O Ta O O O", "tags": "011101101001001000001100111100000101100011010011010001100011010011011000122121121211212112122221111211222212211222212111211221121211122122112122111111111111111111111111111111111111", "positions_angstrom": [[3.617, 1.126, 7.62], [0.116, 0.34, 11.899], [7.164, 2.105, 11.286], [7.73, 0.998, 10.243], [2.63, 7.328, 5.793], [4.44, 4.891, 14.312], [2.418, 2.249, 11.763], [6.095, 4.151, 6.03], [2.778, 5.095, 14.282], [1.507, 3.139, 6.416], [9.418, 0.23, 6.247], [9.727, 7.589, 11.057], [2.141, 4.634, 6.177], [0.182, 6.115, 6.239], [6.185, 3.081, 10.41], [10.441, 2.784, 6.084], [6.279, 2.517, 6.22], [1.749, 6.162, 6.569], [7.219, 9.412, 7.099], [8.988, 1.961, 8.17], [0.843, 9.393, 12.075], [8.258, 2.834, 12.162], [2.459, 2.173, 5.519], [8.832, 9.543, 7.2], [5.057, 3.566, 13.676], [1.824, 8.066, 10.216], [7.339, 8.496, 12.958], [1.342, 6.758, 12.493], [9.32, 8.074, 6.804], [2.61, 7.685, 8.889], [4.846, 8.746, 6.56], [6.202, 2.205, 7.819], [6.778, 5.261, 7.021], [6.969, 0.964, 15.396], [9.443, 6.507, 7.175], [10.321, 0.908, 10.41], [5.54, 1.215, 14.665], [1.699, 2.822, 8.011], [9.465, 6.393, 8.807], [7.808, 2.2, 5.769], [8.496, 9.472, 13.605], [5.018, 7.278, 11.521], [3.26, 8.761, 6.336], [9.313, 4.962, 10.899], [5.09, 1.649, 5.504], [9.194, 1.832, 6.545], [2.773, 1.805, 10.198], [0.804, 7.879, 11.471], [9.324, 9.931, 8.698], [7.172, 6.624, 10.568], [3.969, 6.852, 9.202], [2.619, 8.9, 7.814], [6.53, 4.688, 8.52], [9.185, 0.101, 12.676], [5.045, 1.953, 13.317], [3.077, 2.262, 8.647], [6.088, 8.315, 7.466], [6.265, 6.781, 6.976], [8.931, 6.365, 10.316], [1.125, 1.478, 12.414], [3.602, 1.123, 5.989], [3.584, 1.649, 12.757], [8.343, 5.433, 6.676], [1.749, 6.509, 8.177], [6.111, 1.378, 12.263], [7.749, 10.167, 14.845], [5.746, 3.326, 8.898], [9.088, 0.875, 9.387], [5.386, 7.189, 9.994], [5.972, 8.356, 9.099], [3.092, 10.142, 5.486], [4.138, 3.494, 8.747], [7.168, 4.803, 16.482], [0.218, 7.928, 23.49], [0.267, 9.68, 25.445], [9.26, 9.667, 21.785], [1.633, 9.678, 23.97], [1.339, 0.888, 20.058], [9.319, 2.637, 21.683], [6.881, 2.671, 23.989], [10.45, 8.005, 21.349], [5.47, 0.926, 23.5], [2.699, 9.811, 19.917], [4.433, 5.073, 15.962], [9.473, 4.422, 25.081], [4.937, 8.444, 16.248], [8.325, 9.675, 25.51], [10.384, 4.422, 21.424], [4.003, 6.154, 21.695], [7.993, 4.421, 23.702], [7.455, 9.111, 18.04], [6.881, 6.172, 23.988], [3.068, 9.676, 25.504], [8.327, 6.175, 25.51], [1.632, 2.677, 23.967], [6.599, 9.772, 21.79], [5.057, 7.907, 21.433], [3.843, 1.133, 19.636], [5.228, 3.16, 17.814], [6.885, 9.673, 23.984], [1.408, 9.445, 21.649], [4.095, 9.764, 21.494], [5.511, 2.671, 25.461], [5.466, 4.421, 23.502], [1.631, 6.178, 23.97], [2.747, 7.928, 23.686], [9.15, 6.351, 21.42], [7.996, 7.923, 23.697], [9.471, 7.924, 25.08], [5.063, 4.418, 21.414], [6.542, 6.132, 21.853], [5.467, 7.917, 23.502], [8.326, 2.671, 25.514], [9.474, 0.925, 25.079], [5.512, 6.17, 25.461], [3.223, 9.534, 16.546], [0.216, 4.426, 23.489], [5.188, 0.975, 21.417], [8.937, 0.926, 19.926], [2.1, 2.743, 18.132], [0.269, 2.677, 25.446], [2.471, 2.689, 20.068], [6.588, 2.646, 21.833], [4.214, 4.425, 25.082], [5.511, 9.674, 25.451], [2.498, 6.111, 20.13], [1.294, 6.135, 21.825], [2.75, 0.926, 23.684], [8.887, 4.391, 20.034], [4.215, 7.924, 25.082], [2.126, 9.284, 18.079], [8.543, 6.507, 18.571], [10.376, 0.862, 21.41], [2.746, 4.43, 23.686], [0.267, 6.175, 25.447], [7.827, 9.75, 20.088], [0.221, 0.931, 23.488], [4.216, 0.924, 25.081], [3.637, 4.444, 19.899], [1.307, 2.82, 21.817], [7.998, 0.924, 23.694], [7.862, 2.644, 20.209], [3.069, 2.676, 25.497], [3.069, 6.178, 25.502], [6.385, 1.04, 19.705], [1.033, 4.418, 19.743], [3.505, 7.842, 19.982], [9.063, 4.326, 12.5], [1.473, 5.021, 12.929], [5.264, 6.176, 13.79], [2.108, 5.57, 17.543], [1.493, 9.951, 15.391], [6.541, 7.839, 20.006], [4.038, 2.643, 21.632], [2.78, 5.862, 16.008], [8.021, 2.219, 15.312], [6.532, 0.772, 16.932], [10.448, 4.476, 13.501], [0.656, 8.36, 15.246], [9.966, 7.542, 18.444], [7.819, 5.538, 13.041], [5.611, 4.821, 17.319], [10.322, 7.95, 16.794], [1.155, 4.147, 17.928], [6.611, 6.816, 12.618], [4.713, 9.634, 18.521], [7.696, 5.974, 20.153], [8.093, 2.718, 18.137], [2.27, 3.84, 11.897], [5.846, 8.245, 17.901], [9.482, 8.72, 19.625], [8.497, 3.537, 16.613], [3.789, 0.9, 16.745], [5.535, 6.366, 18.105], [6.466, 4.459, 19.885], [2.339, 7.484, 15.5], [5.078, 1.339, 18.01], [9.656, 8.447, 14.092], [0.812, 7.183, 19.554], [10.239, 4.148, 16.891]]}, "structure_after_r2SCAN": {"cell_angstrom": [10.5, 10.5, 31.0], "elements": "O Si Si O O Si Si O O Si O O O O O O Si Si O O O O O Si O O O O O Si O O Si Si Si O O O O O Si O Si O O Si O Si O O O O O O Si Si Si O Si O Si O O O O O Si Si Si O O O O O O O Hf O O Hf Hf O Hf O Hf O O Hf O O O Hf O O Hf O Hf O O Hf O O O O Hf O O O Hf Hf O O O Hf O Hf O Hf O O O Hf O Hf O Hf O O O Hf O O Hf O O Hf O Hf O O O Hf O O O O O Al Al O O O O O Al O O O Ta Al O Al O Al Ta O Ta O O Ta O Ta O O O O Ta O O O", "tags": "011101101001001000001100111100000101100011010011010001100011010011011000122121121211212112122221111211222212211222212111211221121211122122112122111111111111111111111111111111111111", "positions_angstrom": [[3.617, 1.126, 7.62], [0.114, 0.345, 11.946], [7.187, 2.134, 11.308], [7.72, 1.004, 10.264], [2.63, 7.328, 5.793], [4.461, 4.915, 14.394], [2.44, 2.252, 11.751], [6.095, 4.151, 6.03], [2.808, 5.121, 14.279], [1.507, 3.139, 6.416], [9.418, 0.23, 6.247], [9.749, 7.64, 11.041], [2.141, 4.634, 6.177], [0.182, 6.115, 6.239], [6.171, 3.065, 10.416], [10.441, 2.784, 6.084], [6.279, 2.517, 6.22], [1.749, 6.162, 6.569], [7.219, 9.412, 7.099], [8.988, 1.961, 8.17], [0.839, 9.4, 12.104], [8.319, 2.889, 12.109], [2.459, 2.173, 5.519], [8.832, 9.543, 7.2], [5.077, 3.576, 13.775], [1.834, 8.116, 10.202], [7.35, 8.521, 12.952], [1.38, 6.744, 12.422], [9.32, 8.074, 6.804], [2.61, 7.685, 8.889], [4.846, 8.746, 6.56], [6.202, 2.205, 7.819], [6.778, 5.261, 7.021], [6.812, 0.879, 15.536], [9.443, 6.507, 7.175], [10.289, 0.893, 10.452], [5.422, 1.177, 14.742], [1.699, 2.822, 8.011], [9.465, 6.393, 8.807], [7.808, 2.2, 5.769], [8.461, 9.496, 13.682], [5.04, 7.153, 11.522], [3.26, 8.761, 6.336], [9.408, 5.015, 10.919], [5.09, 1.649, 5.504], [9.194, 1.832, 6.545], [2.777, 1.788, 10.188], [0.827, 7.9, 11.466], [9.324, 9.931, 8.698], [7.22, 6.631, 10.586], [3.969, 6.852, 9.202], [2.619, 8.9, 7.814], [6.53, 4.688, 8.52], [9.201, 0.12, 12.781], [5.054, 1.973, 13.383], [3.077, 2.262, 8.647], [6.088, 8.315, 7.466], [6.265, 6.781, 6.976], [8.961, 6.396, 10.327], [1.153, 1.48, 12.418], [3.602, 1.123, 5.989], [3.637, 1.678, 12.715], [8.343, 5.433, 6.676], [1.749, 6.509, 8.177], [6.199, 1.451, 12.384], [7.639, 10.139, 14.909], [5.746, 3.326, 8.898], [9.077, 0.871, 9.4], [5.4, 7.164, 9.987], [5.972, 8.356, 9.099], [3.092, 10.142, 5.486], [4.138, 3.494, 8.747], [6.996, 4.66, 16.728], [-0.045, 7.761, 23.749], [0.003, 9.512, 25.704], [9.012, 9.489, 22.041], [1.369, 9.51, 24.229], [1.125, 0.724, 20.329], [9.095, 2.462, 21.933], [6.618, 2.504, 24.248], [10.21, 7.836, 21.604], [5.207, 0.758, 23.759], [2.478, 9.656, 20.169], [4.36, 5.02, 16.05], [9.21, 4.255, 25.34], [4.698, 8.213, 16.516], [8.062, 9.508, 25.769], [10.177, 4.244, 21.663], [3.764, 5.989, 21.981], [7.729, 4.254, 23.961], [7.196, 8.959, 18.289], [6.618, 6.005, 24.247], [2.805, 9.508, 25.764], [8.064, 6.008, 25.769], [1.369, 2.51, 24.226], [6.356, 9.605, 22.035], [4.821, 7.746, 21.698], [3.636, 0.979, 19.849], [5.008, 3.008, 17.99], [6.621, 9.506, 24.243], [1.162, 9.277, 21.906], [3.855, 9.61, 21.744], [5.248, 2.504, 25.72], [5.202, 4.253, 23.761], [1.368, 6.01, 24.229], [2.484, 7.761, 23.945], [8.911, 6.192, 21.672], [7.732, 7.756, 23.956], [9.208, 7.757, 25.339], [4.832, 4.245, 21.672], [6.297, 5.97, 22.101], [5.204, 7.749, 23.761], [8.063, 2.504, 25.773], [9.21, 0.757, 25.338], [5.249, 6.002, 25.72], [3.028, 9.361, 16.845], [-0.048, 4.259, 23.748], [4.957, 0.813, 21.656], [8.713, 0.747, 20.184], [1.882, 2.561, 18.373], [0.005, 2.51, 25.705], [2.247, 2.521, 20.295], [6.354, 2.463, 22.085], [3.951, 4.258, 25.342], [5.247, 9.506, 25.71], [2.285, 5.95, 20.442], [1.048, 5.967, 22.093], [2.486, 0.758, 23.943], [8.669, 4.221, 20.3], [3.951, 7.757, 25.342], [1.891, 9.108, 18.352], [8.312, 6.34, 18.832], [10.14, 0.682, 21.664], [2.482, 4.262, 23.945], [0.004, 6.008, 25.706], [7.602, 9.58, 20.339], [-0.043, 0.764, 23.747], [3.952, 0.757, 25.34], [3.42, 4.292, 20.16], [1.078, 2.679, 22.055], [7.735, 0.756, 23.953], [7.646, 2.474, 20.467], [2.806, 2.509, 25.756], [2.806, 6.011, 25.761], [6.162, 0.867, 19.92], [0.836, 4.29, 19.949], [3.3, 7.675, 20.239], [9.135, 4.363, 12.503], [1.524, 5.04, 12.9], [5.336, 6.178, 13.893], [1.982, 5.329, 17.568], [1.261, 9.837, 15.765], [6.294, 7.672, 20.258], [3.803, 2.469, 21.878], [2.662, 5.72, 16.062], [7.859, 2.134, 15.522], [6.326, 0.624, 17.054], [10.511, 4.504, 13.512], [0.442, 8.254, 15.532], [9.743, 7.37, 18.699], [7.878, 5.57, 13.037], [5.407, 4.668, 17.491], [10.054, 7.775, 17.036], [1.005, 3.999, 18.111], [6.639, 6.82, 12.646], [4.462, 9.464, 18.739], [7.471, 5.799, 20.413], [7.864, 2.547, 18.39], [2.295, 3.841, 11.872], [5.613, 8.05, 18.173], [9.26, 8.552, 19.874], [8.313, 3.388, 16.886], [3.616, 0.726, 16.95], [5.326, 6.162, 18.365], [6.25, 4.273, 20.158], [2.106, 7.345, 15.668], [4.905, 1.181, 18.208], [9.587, 8.454, 14.224], [0.598, 7.009, 19.804], [10.048, 3.999, 17.136]]}, "run_times": ["melt and quench of 2 cells with the learned potential PET-MAD, 64 runs (180 atoms): 3,320 to 6,117 s each on 4 vCPUs (AMD EPYC, Intel Xeon).", "r²SCAN relaxation, 128 runs (180 atoms): 128 to 906 s each on 16 vCPUs (AMD EPYC, Intel Xeon).", "HSE06 single point, 4 runs (180 atoms): 454 to 671 s each on 16 vCPUs (AMD EPYC)."]}